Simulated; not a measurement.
{"material": "W on 6H-SiC(0001)", "family": "contacts to silicon carbide", "design": {"semiconductor": "6H-SiC", "face": "(0001)", "contact": "W"}, "name": "W on 6H-SiC(0001)", "semiconductor": "6H-SiC", "semiconductor_face": "(0001)", "contact": "W", "contact_structure": "bcc", "contact_space_group": "Im-3m", "spin": "none, so any magnetic order is left out", "terminating_element": null, "segregated_element": null, "method": "Periodic cells of alternating semiconductor and contact, each with two interfaces and its own orientation of the contact, which takes the strain. The learned potential PET-MAD chose each cell's endings and arrangement. Our DFT code then relaxed all but the semiconductor's middle in r²SCAN (PAW, 480 eV). A barrier joins r²SCAN's Fermi level to the bulk's HSE06 band edges through the electrostatic potential in that middle, with spin–orbit coupling in the valence edge. It is the named face's, and the interface energy is the mean of that face's and the opposite one's. The interface energy is against the bulk semiconductor and the strained contact, whose strain energy is the learned potential's, at the chemical potentials given, which are in the middle of any range that is left free, and against the pure element for any added atoms. That with no reservoir has each cell at the potentials that favour it least, of those that the two crystals allow. A relaxation has settled once its forces are under 0.12 eV/Å and the next step promises under 0.03 eV, or once they are under 0.35 eV/Å and two steps have gained under 0.03 eV.", "check_against_measurements": {"summary": "This method failed its comparison with measurements on such contacts. Against 8 published barriers of cleanly laid or reacted contacts on bare 6H-SiC, it was 0.39 eV off (root mean square), and 0.18 eV too high on average. Seven more, on oxygen-covered 3C-SiC, were 0.71 eV too low. Over all 15, the difference between two contacts was 0.51 eV off, which is worse than the 0.41 eV of predicting none, and had the right sign in only 12 of 23 pairs that differ by 0.2 eV or more. Most compounds, and interface energies, are unchecked. The calculated gaps are 0.11 to 0.14 eV under the measured ones in Hara's thesis (Kyoto University). So these values are this method's, and aren't known to be a real contact's.", "properties": {}}, "notes": ["on this polar face the barrier is rough, as the potential's slope in the semiconductor's middle is followed in a straight line to the face", "every interface is clean and at 0 K; the search lets the outer 3 to 4 Å of each crystal mix, which for a reactive metal can take up most or all of the contact, as that may be only 11 Å thick", "the search is short and can miss the lowest arrangement, and the barriers have no image lowering or band bending", "the k-mesh is shifted to leave out the zone's centre, so states at a band's very edge aren't sampled; a negative barrier means that the Fermi level lies in the band, and its size is rough", "VASP supplied the band edges' small steps from the k-mesh to the true extrema, and the spin–orbit shift", "the search could add or remove outer atoms, so the element that meets the contact needn't be the one that usually ends this face"], "electron_barrier_eV": 1.12, "hole_barrier_eV": 1.79, "hse06_band_gap_eV": 2.91, "interface_energy_J_per_m2": 2.48, "interface_energy_with_no_reservoir_J_per_m2": 2.87, "values_are": "means over the cells", "cells_without_a_result": 0, "barrier_standard_error_eV": 0.24, "barrier_standard_error_is": "from these cells' scatter", "chemical_potentials_against_the_elements_eV": {"Si": -0.36, "C": -0.36, "W": 0.0}, "cells": [{"contact_face": "(110)", "contact_strains_percent": [4.0, -2.9], "area_angstrom2": 57.4, "formula": "C63Si72W46", "electron_barrier_eV": 0.88, "hole_barrier_eV": 2.03, "interface_energy_J_per_m2": 2.25, "rough_electron_barrier_at_the_opposite_face_eV": 0.29, "k_mesh": [6, 4, 1], "largest_force_eV_per_angstrom": 0.217, "relaxation_settled": true, "thickest_mixed_layer_angstrom": 0.5, "contact_atoms": 46, "contact_atoms_over_3.6_angstrom_from_the_semiconductors": 27, "structure_from_the_learned_potential": {"lattice_angstrom": [[0.0, 5.329, 0.0], [-10.768, -2.664, 0.0], [-5.183, -0.053, 37.705]], "species": ["W", "W", "W", "W", "W", "W", "W", "W", "W", "W", "W", "W", "W", "W", "W", "W", "Si", "Si", "Si", "Si", "Si", "Si", "Si", "C", "C", "C", "C", "C", "C", "C", "Si", "Si", "Si", "Si", "Si", "Si", "Si", "C", "C", "C", "C", "C", "C", "C", "Si", "Si", "Si", "Si", "Si", "Si", "Si", "C", "C", "C", "C", "C", "C", "C", "Si", "Si", "Si", "Si", "Si", "Si", "Si", "C", "C", "C", "C", "C", "C", "C", "Si", "Si", "Si", "Si", "Si", "Si", "Si", "C", "C", "C", "C", "C", "C", "C", "Si", "Si", "Si", "Si", "Si", "Si", "Si", "C", "C", "C", "C", "C", "C", "C", "Si", "Si", "Si", "Si", "Si", "Si", "Si", "C", "C", "C", "C", "C", "C", "C", "Si", "Si", "Si", "Si", "Si", "Si", "Si", "C", "C", "C", "C", "C", "C", "C", "Si", "Si", "Si", "Si", "Si", "Si", "Si", "C", "C", "C", "C", "C", "C", "C", "Si", "Si", "Si", "Si", "Si", "Si", "Si", "W", "W", "W", "W", "W", "W", "Si", "Si", "W", "W", "W", "W", "W", "W", "W", "W", "W", "W", "W", "W", "W", "W", "W", "W", "W", "W", "W", "W", "W", "W", "W", "W"], "cartesian_positions_angstrom": [[-7.7, 0.879, -16.42], [-9.058, -2.118, -16.411], [-6.34, -1.454, -16.4], [-10.386, 0.219, -16.397], [-5.006, 1.538, -16.378], [-0.952, -0.111, -16.375], [-3.669, -0.796, -16.365], [-2.31, 2.209, -16.347], [-8.351, -0.631, -14.183], [-7.05, 2.404, -14.172], [-1.6, 3.752, -14.161], [-3.017, 0.66, -14.138], [-9.656, 1.709, -14.116], [-5.748, 0.054, -14.108], [-0.267, 1.429, -14.088], [-4.353, 2.999, -14.076], [-7.696, 0.881, -12.319], [-9.306, -1.919, -12.287], [-6.071, 3.684, -12.281], [-4.574, 1.172, -12.242], [-0.07, 3.272, -12.236], [-3.069, 3.87, -12.188], [-1.528, 0.612, -12.176], [-7.692, 0.887, -10.431], [-6.149, 3.593, -10.41], [-9.234, -1.82, -10.407], [-4.611, 0.952, -10.385], [-0.008, 3.488, -10.37], [-3.07, 3.596, -10.344], [-1.533, 0.851, -10.334], [-7.701, -0.888, -9.782], [-6.165, 1.806, -9.773], [-9.234, 1.742, -9.766], [-4.619, -0.844, -9.749], [-3.067, 1.797, -9.742], [-10.76, -0.933, -9.722], [-1.523, 4.415, -9.692], [-7.697, -0.888, -7.902], [-6.162, 1.787, -7.896], [-9.231, 1.764, -7.888], [-4.621, -0.872, -7.879], [-3.074, 1.783, -7.87], [-10.765, -0.906, -7.857], [-1.532, 4.43, -7.838], [-7.697, 2.666, -7.243], [-6.163, 0.008, -7.242], [-4.62, 2.672, -7.239], [-9.228, -0.007, -7.231], [-3.078, 0.003, -7.222], [-10.76, 2.652, -7.214], [-1.535, 2.654, -7.211], [-9.229, -0.001, -5.348], [-6.159, 0.003, -5.356], [-7.694, 2.666, -5.356], [-3.079, 0.0, -5.342], [-4.619, 2.667, -5.353], [0.003, -0.005, -5.337], [-1.538, 2.659, -5.335], [0.003, 1.774, -4.711], [-7.692, -0.888, -4.716], [-9.227, 1.774, -4.713], [-4.619, -0.886, -4.717], [-6.156, 1.778, -4.718], [-1.539, 4.439, -4.711], [-3.081, 1.777, -4.712], [0.0, 1.776, -2.831], [-7.692, -0.888, -2.831], [-9.23, 1.776, -2.831], [-4.615, -0.888, -2.831], [-6.153, 1.776, -2.831], [-1.538, 4.441, -2.831], [-3.077, 1.776, -2.831], [-1.538, 0.888, -2.204], [-9.23, -1.776, -2.204], [0.0, 3.553, -2.204], [-6.153, 3.553, -2.204], [-7.692, 0.888, -2.204], [-3.077, 3.553, -2.204], [-4.615, 0.888, -2.204], [-1.538, 0.888, -0.317], [-9.23, -1.776, -0.317], [0.0, 3.553, -0.317], [-6.153, 3.553, -0.317], [-7.692, 0.888, -0.317], [-3.077, 3.553, -0.317], [-4.615, 0.888, -0.317], [-9.23, 0.0, 0.314], [-6.153, 0.0, 0.314], [-7.692, 2.664, 0.314], [-3.077, 0.0, 0.314], [-4.615, 2.664, 0.314], [0.0, 0.0, 0.314], [-1.538, 2.664, 0.314], [-9.23, 0.0, 2.206], [-6.153, 0.0, 2.206], [-7.692, 2.664, 2.206], [-3.077, 0.0, 2.206], [-4.615, 2.664, 2.206], [0.0, 0.0, 2.206], [-1.538, 2.664, 2.206], [-1.538, 0.888, 2.831], [-9.23, -1.776, 2.831], [0.0, 3.553, 2.831], [-6.153, 3.553, 2.831], [-7.692, 0.888, 2.831], [-3.077, 3.553, 2.831], [-4.615, 0.888, 2.831], [-1.537, 0.891, 4.73], [-9.233, -1.779, 4.733], [-0.002, 3.553, 4.729], [-6.153, 3.553, 4.727], [-7.692, 0.885, 4.728], [-3.075, 3.556, 4.725], [-4.611, 0.891, 4.726], [-0.002, 1.78, 5.349], [-7.694, -0.893, 5.344], [-9.232, 1.77, 5.345], [-4.613, -0.886, 5.336], [-6.152, 1.774, 5.337], [-1.539, 4.444, 5.345], [-3.073, 1.784, 5.342], [-4.612, -0.882, 7.237], [-6.148, 1.768, 7.238], [-3.074, 1.796, 7.248], [-1.544, 4.453, 7.252], [-9.231, 1.764, 7.252], [-7.691, -0.903, 7.252], [-0.004, 1.783, 7.26], [-6.15, -0.008, 7.844], [-4.619, 2.675, 7.848], [-7.687, 2.64, 7.848], [-3.082, 0.024, 7.85], [-10.768, 2.667, 7.86], [-9.226, -0.015, 7.868], [-1.539, 2.685, 7.875], [-6.134, -0.022, 9.754], [-10.76, 2.675, 9.765], [-4.616, 2.684, 9.76], [-7.672, 2.614, 9.758], [-3.079, 0.053, 9.76], [-9.213, -0.024, 9.806], [-1.525, 2.705, 9.823], [-7.65, -0.953, 10.345], [-6.128, 1.739, 10.366], [-4.592, -0.871, 10.374], [-1.538, 4.529, 10.386], [-3.085, 1.841, 10.386], [-9.238, 1.76, 10.391], [-10.766, -0.903, 10.405], [-7.692, 2.372, 12.351], [-6.172, -0.095, 12.349], [-4.735, 2.762, 12.364], [-9.084, -0.568, 12.4], [-3.236, 0.288, 12.418], [-1.91, 3.226, 12.486], [-0.743, 1.053, 12.844], [-10.215, 1.584, 12.832], [-5.472, 1.329, 14.51], [-6.823, -1.614, 14.523], [-4.123, 4.271, 14.556], [-8.176, 0.733, 14.562], [-2.78, 1.909, 14.627], [-9.505, -2.249, 14.665], [-1.438, 4.894, 14.703], [-0.09, 2.65, 14.735], [-0.764, 1.147, 16.901], [-10.167, 1.502, 16.898], [-3.475, 0.474, 16.837], [-2.129, 3.467, 16.881], [-6.152, -0.163, 16.806], [-4.814, 2.818, 16.814], [-8.815, -0.816, 16.865], [-7.482, 2.178, 16.822], [-1.442, -0.345, 19.1], [-0.082, 2.655, 19.106], [-4.146, -1.006, 19.074], [-2.796, 1.984, 19.088], [-6.82, -1.666, 19.081], [-5.487, 1.332, 19.076], [-9.494, -2.338, 19.108], [-8.153, 0.663, 19.097]]}, "structure_relaxed_in_r2scan": {"lattice_angstrom": [[0.0, 5.329, 0.0], [-10.768, -2.664, 0.0], [-5.192, -0.428, 37.853]], "species": ["W", "W", "W", "W", "W", "W", "W", "W", "W", "W", "W", "W", "W", "W", "W", "W", "Si", "Si", "Si", "Si", "Si", "Si", "Si", "C", "C", "C", "C", "C", "C", "C", "Si", "Si", "Si", "Si", "Si", "Si", "Si", "C", "C", "C", "C", "C", "C", "C", "Si", "Si", "Si", "Si", "Si", "Si", "Si", "C", "C", "C", "C", "C", "C", "C", "Si", "Si", "Si", "Si", "Si", "Si", "Si", "C", "C", "C", "C", "C", "C", "C", "Si", "Si", "Si", "Si", "Si", "Si", "Si", "C", "C", "C", "C", "C", "C", "C", "Si", "Si", "Si", "Si", "Si", "Si", "Si", "C", "C", "C", "C", "C", "C", "C", "Si", "Si", "Si", "Si", "Si", "Si", "Si", "C", "C", "C", "C", "C", "C", "C", "Si", "Si", "Si", "Si", "Si", "Si", "Si", "C", "C", "C", "C", "C", "C", "C", "Si", "Si", "Si", "Si", "Si", "Si", "Si", "C", "C", "C", "C", "C", "C", "C", "Si", "Si", "Si", "Si", "Si", "Si", "Si", "W", "W", "W", "W", "W", "W", "Si", "Si", "W", "W", "W", "W", "W", "W", "W", "W", "W", "W", "W", "W", "W", "W", "W", "W", "W", "W", "W", "W", "W", "W", "W", "W"], "cartesian_positions_angstrom": [[-7.698, 0.906, -16.406], [-9.045, -2.084, -16.395], [-6.353, -1.434, -16.391], [-10.364, 0.255, -16.393], [-5.018, 1.569, -16.389], [-0.946, -0.072, -16.384], [-3.667, -0.759, -16.383], [-2.303, 2.248, -16.353], [-8.353, -0.594, -14.158], [-7.037, 2.388, -14.16], [-1.59, 3.796, -14.203], [-3.016, 0.697, -14.195], [-9.676, 1.77, -14.129], [-5.713, 0.031, -14.144], [-0.28, 1.481, -14.106], [-4.33, 3.001, -14.111], [-7.692, 0.893, -12.314], [-9.27, -1.888, -12.291], [-6.093, 3.684, -12.302], [-4.567, 1.154, -12.276], [-0.063, 3.307, -12.257], [-3.058, 3.854, -12.216], [-1.539, 0.586, -12.214], [-7.694, 0.892, -10.423], [-6.15, 3.593, -10.418], [-9.238, -1.81, -10.405], [-4.614, 0.945, -10.402], [-0.01, 3.5, -10.378], [-3.071, 3.588, -10.36], [-1.535, 0.851, -10.355], [-7.7, -0.885, -9.792], [-6.163, 1.808, -9.788], [-9.237, 1.749, -9.778], [-4.621, -0.847, -9.769], [-3.071, 1.792, -9.768], [-10.768, -0.924, -9.747], [-1.53, 4.418, -9.717], [-7.697, -0.887, -7.898], [-6.158, 1.783, -7.897], [-9.229, 1.768, -7.884], [-4.614, -0.873, -7.884], [-3.07, 1.785, -7.878], [-10.762, -0.907, -7.862], [-1.531, 4.429, -7.846], [-7.691, 2.666, -7.252], [-6.158, 0.005, -7.254], [-4.618, 2.671, -7.254], [-9.227, -0.004, -7.24], [-3.074, 0.006, -7.238], [-10.762, 2.652, -7.223], [-1.531, 2.654, -7.224], [-9.227, 0.0, -5.346], [-6.151, -0.0, -5.36], [-7.686, 2.669, -5.357], [-3.08, 0.006, -5.348], [-4.619, 2.665, -5.36], [0.006, -0.007, -5.335], [-1.534, 2.661, -5.336], [0.005, 1.772, -4.713], [-7.688, -0.887, -4.718], [-9.22, 1.777, -4.715], [-4.614, -0.89, -4.719], [-6.153, 1.774, -4.721], [-1.541, 4.441, -4.715], [-3.079, 1.781, -4.715], [0.0, 1.776, -2.831], [-7.692, -0.888, -2.831], [-9.23, 1.776, -2.831], [-4.615, -0.888, -2.831], [-6.153, 1.776, -2.831], [-1.538, 4.441, -2.831], [-3.077, 1.776, -2.831], [-1.538, 0.888, -2.204], [-9.23, -1.776, -2.204], [0.0, 3.553, -2.204], [-6.153, 3.553, -2.204], [-7.692, 0.888, -2.204], [-3.077, 3.553, -2.204], [-4.615, 0.888, -2.204], [-1.538, 0.888, -0.317], [-9.23, -1.776, -0.317], [0.0, 3.553, -0.317], [-6.153, 3.553, -0.317], [-7.692, 0.888, -0.317], [-3.077, 3.553, -0.317], [-4.615, 0.888, -0.317], [-9.23, 0.0, 0.314], [-6.153, 0.0, 0.314], [-7.692, 2.664, 0.314], [-3.077, 0.0, 0.314], [-4.615, 2.664, 0.314], [0.0, 0.0, 0.314], [-1.538, 2.664, 0.314], [-9.23, 0.0, 2.206], [-6.153, 0.0, 2.206], [-7.692, 2.664, 2.206], [-3.077, 0.0, 2.206], [-4.615, 2.664, 2.206], [0.0, 0.0, 2.206], [-1.538, 2.664, 2.206], [-1.538, 0.888, 2.831], [-9.23, -1.776, 2.831], [0.0, 3.553, 2.831], [-6.153, 3.553, 2.831], [-7.692, 0.888, 2.831], [-3.077, 3.553, 2.831], [-4.615, 0.888, 2.831], [-1.547, 0.889, 4.725], [-9.236, -1.755, 4.701], [-0.009, 3.561, 4.712], [-6.147, 3.558, 4.711], [-7.687, 0.908, 4.698], [-3.079, 3.554, 4.729], [-4.604, 0.888, 4.72], [-0.012, 1.784, 5.346], [-7.69, -0.869, 5.316], [-9.238, 1.795, 5.315], [-4.614, -0.888, 5.364], [-6.141, 1.776, 5.34], [-1.543, 4.441, 5.367], [-3.073, 1.779, 5.375], [-4.613, -0.897, 7.267], [-6.143, 1.767, 7.217], [-3.064, 1.782, 7.29], [-1.536, 4.44, 7.274], [-9.24, 1.807, 7.166], [-7.694, -0.857, 7.171], [-0.01, 1.788, 7.233], [-6.169, -0.012, 7.867], [-4.627, 2.649, 7.896], [-7.693, 2.687, 7.768], [-3.077, -0.002, 7.903], [-10.753, 2.677, 7.882], [-9.23, 0.039, 7.806], [-1.519, 2.671, 7.937], [-6.178, -0.028, 9.769], [-10.725, 2.669, 9.775], [-4.637, 2.633, 9.81], [-7.678, 2.702, 9.592], [-3.073, -0.007, 9.821], [-9.211, 0.066, 9.642], [-1.494, 2.653, 9.904], [-7.782, -0.928, 10.38], [-6.27, 1.749, 10.385], [-4.649, -0.913, 10.412], [-1.484, 4.493, 10.449], [-3.089, 1.782, 10.456], [-9.117, 1.804, 10.396], [-10.598, -0.902, 10.461], [-7.639, 1.876, 12.616], [-6.177, -0.427, 12.515], [-4.772, 2.541, 12.434], [-9.062, -1.164, 12.651], [-3.239, 0.076, 12.473], [-1.79, 2.99, 12.515], [-0.736, 0.724, 12.942], [-10.104, 1.179, 12.878], [-5.446, 1.002, 14.677], [-6.799, -1.959, 14.71], [-4.106, 3.953, 14.66], [-8.194, 0.358, 14.767], [-2.787, 1.608, 14.724], [-9.557, -2.649, 14.871], [-1.452, 4.584, 14.815], [-0.118, 2.314, 14.887], [-0.791, 0.818, 17.047], [-10.189, 1.152, 17.051], [-3.473, 0.146, 16.974], [-2.144, 3.14, 17.027], [-6.145, -0.51, 16.947], [-4.806, 2.481, 16.956], [-8.823, -1.176, 17.032], [-7.48, 1.826, 16.984], [-1.458, -0.689, 19.247], [-0.095, 2.31, 19.252], [-4.151, -1.342, 19.229], [-2.802, 1.648, 19.237], [-6.817, -2.006, 19.236], [-5.483, 0.998, 19.231], [-9.51, -2.683, 19.256], [-8.159, 0.32, 19.242]]}}, {"contact_face": "(110)", "contact_strains_percent": [-0.9, -2.9], "area_angstrom2": 41.0, "formula": "C40Si45W35", "electron_barrier_eV": 1.36, "hole_barrier_eV": 1.55, "interface_energy_J_per_m2": 2.7, "rough_electron_barrier_at_the_opposite_face_eV": 1.75, "k_mesh": [6, 4, 1], "largest_force_eV_per_angstrom": 0.245, "relaxation_settled": true, "thickest_mixed_layer_angstrom": 0.2, "contact_atoms": 35, "contact_atoms_over_3.6_angstrom_from_the_semiconductors": 20, "structure_from_the_learned_potential": {"lattice_angstrom": [[0.0, 5.329, 0.0], [-7.692, -2.664, 0.0], [-1.113, -1.158, 35.898]], "species": ["W", "W", "W", "W", "W", "W", "Si", "W", "W", "W", "W", "W", "Si", "Si", "Si", "Si", "C", "C", "C", "C", "C", "Si", "Si", "Si", "Si", "Si", "C", "C", "C", "C", "C", "Si", "Si", "Si", "Si", "Si", "C", "C", "C", "C", "C", "Si", "Si", "Si", "Si", "Si", "C", "C", "C", "C", "C", "Si", "Si", "Si", "Si", "Si", "C", "C", "C", "C", "C", "Si", "Si", "Si", "Si", "Si", "C", "C", "C", "C", "C", "Si", "Si", "Si", "Si", "Si", "C", "C", "C", "C", "C", "Si", "Si", "Si", "Si", "Si", "C", "C", "C", "C", "C", "Si", "Si", "Si", "Si", "Si", "W", "W", "W", "W", "W", "W", "W", "W", "W", "W", "W", "W", "W", "W", "W", "W", "W", "W", "W", "W", "W", "W", "W", "W"], "cartesian_positions_angstrom": [[-2.811, 2.671, -13.967], [-0.242, 3.577, -13.959], [-2.816, 0.005, -13.96], [-5.373, -0.874, -13.962], [-0.249, 0.908, -13.963], [-5.379, 1.79, -13.958], [-1.525, 4.458, -11.841], [-4.046, 3.505, -11.696], [-1.532, 1.789, -11.682], [-6.693, 2.748, -11.674], [-6.671, 0.075, -11.646], [-4.094, 0.844, -11.639], [-4.85, -0.764, -9.714], [-2.989, 2.078, -9.71], [-0.091, 1.53, -9.699], [-5.944, 1.63, -9.693], [-4.652, -0.876, -7.864], [-3.07, 1.82, -7.866], [-0.009, 1.744, -7.849], [-6.129, 1.751, -7.847], [-1.538, 4.438, -7.828], [-3.023, -0.009, -7.303], [-0.052, 5.282, -7.256], [-1.532, 2.727, -7.25], [-4.608, 2.671, -7.22], [-6.174, -0.017, -7.203], [-6.163, -0.001, -5.332], [-3.092, 0.01, -5.368], [-4.615, 2.672, -5.343], [0.013, -0.002, -5.344], [-1.537, 2.652, -5.341], [-0.009, 1.767, -4.715], [-4.611, -0.878, -4.72], [-6.158, 1.782, -4.714], [-1.542, 4.44, -4.742], [-3.072, 1.772, -4.723], [0.0, 1.776, -2.831], [-4.615, -0.888, -2.831], [-6.153, 1.776, -2.831], [-1.538, 4.441, -2.831], [-3.077, 1.776, -2.831], [-1.538, 0.888, -2.204], [-6.153, -1.776, -2.204], [0.0, 3.553, -2.204], [-3.077, 3.553, -2.204], [-4.615, 0.888, -2.204], [-1.538, 0.888, -0.317], [-6.153, -1.776, -0.317], [0.0, 3.553, -0.317], [-3.077, 3.553, -0.317], [-4.615, 0.888, -0.317], [-6.153, 0.0, 0.314], [-3.077, 0.0, 0.314], [-4.615, 2.664, 0.314], [0.0, 0.0, 0.314], [-1.538, 2.664, 0.314], [-6.153, 0.0, 2.206], [-3.077, 0.0, 2.206], [-4.615, 2.664, 2.206], [0.0, 0.0, 2.206], [-1.538, 2.664, 2.206], [-1.538, 0.888, 2.831], [-6.153, -1.776, 2.831], [0.0, 3.553, 2.831], [-3.077, 3.553, 2.831], [-4.615, 0.888, 2.831], [-1.537, 0.886, 4.722], [-6.157, -1.774, 4.718], [0.0, 3.551, 4.718], [-3.078, 3.554, 4.718], [-4.613, 0.892, 4.717], [-0.002, 1.778, 5.356], [-4.619, -0.884, 5.345], [-6.154, 1.777, 5.345], [-1.538, 4.435, 5.353], [-3.072, 1.78, 5.35], [-4.623, -0.881, 7.224], [-6.155, 1.778, 7.226], [-3.069, 1.781, 7.234], [-1.536, 4.43, 7.242], [-7.692, -0.882, 7.249], [-4.616, 2.669, 7.852], [-3.08, -0.001, 7.853], [-7.691, 2.667, 7.863], [-6.152, 0.01, 7.881], [-1.536, 2.658, 7.903], [-3.082, -0.006, 9.715], [-4.617, 2.668, 9.719], [-7.693, 2.665, 9.746], [-6.149, 0.013, 9.792], [-1.541, 2.65, 9.844], [-4.609, -0.896, 10.42], [-6.142, 1.818, 10.418], [-1.561, 4.456, 10.417], [-3.114, 1.75, 10.423], [-7.656, -0.917, 10.457], [-1.388, 2.426, 12.756], [-6.462, 0.64, 12.841], [-6.468, -2.05, 12.872], [-3.916, 1.532, 12.9], [-1.371, -0.256, 12.909], [-3.922, -1.134, 12.91], [-0.069, 4.172, 15.095], [-0.077, 1.527, 15.092], [-2.636, 0.643, 15.126], [-5.213, -0.252, 15.124], [-5.208, 2.415, 15.134], [-2.623, 3.289, 15.139], [-6.491, 0.631, 17.392], [-3.926, 1.518, 17.396], [-1.357, 2.412, 17.386], [-6.488, -2.032, 17.389], [-3.921, -1.142, 17.395], [-1.354, -0.25, 17.395], [-5.209, -0.254, 19.674], [-2.642, 0.633, 19.664], [-0.078, 1.521, 19.672], [-5.209, 2.409, 19.669], [-2.642, 3.297, 19.665], [-0.077, 4.186, 19.667]]}, "structure_relaxed_in_r2scan": {"lattice_angstrom": [[0.0, 5.329, 0.0], [-7.692, -2.664, 0.0], [-1.182, -1.151, 35.861]], "species": ["W", "W", "W", "W", "W", "W", "Si", "W", "W", "W", "W", "W", "Si", "Si", "Si", "Si", "C", "C", "C", "C", "C", "Si", "Si", "Si", "Si", "Si", "C", "C", "C", "C", "C", "Si", "Si", "Si", "Si", "Si", "C", "C", "C", "C", "C", "Si", "Si", "Si", "Si", "Si", "C", "C", "C", "C", "C", "Si", "Si", "Si", "Si", "Si", "C", "C", "C", "C", "C", "Si", "Si", "Si", "Si", "Si", "C", "C", "C", "C", "C", "Si", "Si", "Si", "Si", "Si", "C", "C", "C", "C", "C", "Si", "Si", "Si", "Si", "Si", "C", "C", "C", "C", "C", "Si", "Si", "Si", "Si", "Si", "W", "W", "W", "W", "W", "W", "W", "W", "W", "W", "W", "W", "W", "W", "W", "W", "W", "W", "W", "W", "W", "W", "W", "W"], "cartesian_positions_angstrom": [[-2.783, 2.694, -13.931], [-0.226, 3.575, -13.958], [-2.804, 0.023, -13.963], [-5.354, -0.875, -13.943], [-0.25, 0.899, -13.924], [-5.372, 1.806, -13.942], [-1.512, 4.464, -11.858], [-4.045, 3.528, -11.68], [-1.521, 1.797, -11.677], [-6.667, 2.743, -11.654], [-6.662, 0.094, -11.659], [-4.073, 0.836, -11.652], [-4.796, -0.714, -9.691], [-3.011, 2.086, -9.718], [-0.051, 1.536, -9.703], [-6.017, 1.577, -9.665], [-4.653, -0.873, -7.857], [-3.073, 1.822, -7.882], [-0.0, 1.744, -7.859], [-6.13, 1.744, -7.836], [-1.534, 4.437, -7.849], [-3.022, -0.005, -7.297], [-0.05, 5.287, -7.25], [-1.532, 2.721, -7.257], [-4.607, 2.67, -7.219], [-6.172, -0.019, -7.187], [-6.163, -0.002, -5.324], [-3.089, 0.009, -5.369], [-4.614, 2.672, -5.343], [0.013, -0.002, -5.343], [-1.535, 2.65, -5.347], [-0.009, 1.766, -4.712], [-4.61, -0.879, -4.718], [-6.157, 1.781, -4.712], [-1.54, 4.437, -4.738], [-3.071, 1.772, -4.723], [0.0, 1.776, -2.831], [-4.615, -0.888, -2.831], [-6.153, 1.776, -2.831], [-1.538, 4.441, -2.831], [-3.077, 1.776, -2.831], [-1.538, 0.888, -2.204], [-6.153, -1.776, -2.204], [0.0, 3.553, -2.204], [-3.077, 3.553, -2.204], [-4.615, 0.888, -2.204], [-1.538, 0.888, -0.317], [-6.153, -1.776, -0.317], [0.0, 3.553, -0.317], [-3.077, 3.553, -0.317], [-4.615, 0.888, -0.317], [-6.153, 0.0, 0.314], [-3.077, 0.0, 0.314], [-4.615, 2.664, 0.314], [0.0, 0.0, 0.314], [-1.538, 2.664, 0.314], [-6.153, 0.0, 2.206], [-3.077, 0.0, 2.206], [-4.615, 2.664, 2.206], [0.0, 0.0, 2.206], [-1.538, 2.664, 2.206], [-1.538, 0.888, 2.831], [-6.153, -1.776, 2.831], [0.0, 3.553, 2.831], [-3.077, 3.553, 2.831], [-4.615, 0.888, 2.831], [-1.529, 0.883, 4.726], [-6.149, -1.778, 4.721], [0.008, 3.549, 4.719], [-3.069, 3.552, 4.721], [-4.604, 0.889, 4.72], [0.007, 1.776, 5.352], [-4.61, -0.889, 5.342], [-6.144, 1.773, 5.342], [-1.527, 4.431, 5.35], [-3.062, 1.777, 5.347], [-4.604, -0.89, 7.228], [-6.136, 1.772, 7.226], [-3.05, 1.776, 7.239], [-1.516, 4.424, 7.25], [-7.677, -0.889, 7.253], [-4.597, 2.66, 7.854], [-3.062, -0.008, 7.85], [-7.665, 2.661, 7.865], [-6.135, 0.004, 7.872], [-1.517, 2.651, 7.898], [-3.055, -0.012, 9.713], [-4.589, 2.658, 9.734], [-7.656, 2.653, 9.752], [-6.117, -0.002, 9.779], [-1.504, 2.646, 9.876], [-4.57, -0.905, 10.431], [-6.111, 1.79, 10.423], [-1.53, 4.47, 10.422], [-3.082, 1.73, 10.416], [-7.616, -0.925, 10.458], [-1.473, 2.462, 12.621], [-6.536, 0.622, 12.838], [-6.545, -2.054, 12.851], [-3.998, 1.56, 12.885], [-1.452, -0.212, 12.891], [-4.005, -1.105, 12.933], [-0.144, 4.19, 15.068], [-0.149, 1.551, 15.075], [-2.704, 0.672, 15.112], [-5.285, -0.231, 15.119], [-5.281, 2.431, 15.13], [-2.689, 3.31, 15.125], [-6.555, 0.649, 17.386], [-3.986, 1.532, 17.389], [-1.416, 2.43, 17.376], [-6.55, -2.014, 17.379], [-3.982, -1.127, 17.386], [-1.416, -0.231, 17.387], [-5.26, -0.236, 19.661], [-2.696, 0.648, 19.635], [-0.138, 1.532, 19.661], [-5.267, 2.426, 19.648], [-2.699, 3.311, 19.644], [-0.133, 4.2, 19.644]]}}], "notes_on_the_results": {"notes": ["the search could add or remove atoms at the chemical potentials given, as if from a reservoir, and the interface energy includes what that gained; had the two crystals been their only source, with pure elements left over, the same cells would give 2.87 J/m², or less if those elements reacted in turn"]}, "run_times": ["structure search with the learned potential PET-MAD, 4 runs (64 to 181 atoms): 535 to 849 s each on 16 vCPUs (AMD EPYC).", "r²SCAN relaxation in our DFT code, 2 runs (120 to 181 atoms): 199 to 813 s each on 16 vCPUs (AMD EPYC).", "r²SCAN single point in our DFT code (181 atoms): 919 s on 16 vCPUs (AMD EPYC).", "r²SCAN single point in our DFT code (120 atoms): 156 s on 16 vCPUs (Intel Xeon)."]}